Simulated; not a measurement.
{"formula": "Mo2TeS3", "space_group": "P3m1", "property": "spin–orbit splittings at the band edges", "method": {"name": "r²SCAN with spin–orbit coupling", "program": "dft", "known_error": "In our tests on 11 semiconductors with no atom heavier than tellurium, r²SCAN's split-off energies were typically 5% under the measured ones (in Carrier and Wei, arXiv:cond-mat/0403409), while its gaps are usually too narrow, and its spin splittings have had only one test against measurement (Sakano et al., arXiv:1205.3005)."}, "notes": ["The bands, and so the gap, were made self-consistent with spin–orbit coupling, with no atom moved."], "caution": "Some of these results are doubtful; see the notes after them.", "structure": {"cell": {"a": 3.259, "c": 12.854}, "sites": [["Mo", "1a", 0, 0, 0], ["Mo", "1b", "1/3", "2/3", 0.4737], ["Te", "1a", 0, 0, 0.624], ["S", "1a", 0, 0, 0.3572], ["S", "1b", "1/3", "2/3", 0.1192], ["S", "1b", "1/3", "2/3", 0.8811]], "relaxed_in": "r²SCAN+rVV10", "starting_structure": "a calculated one from the Materials Project"}, "values": {"r²SCAN_gap_without_the_coupling_eV": 0.27, "r²SCAN_gap_with_the_coupling_eV": 0.26, "valence_top_at": "Γ", "conduction_bottom_at": "K", "valence_spin_splitting_meV": 0, "valence_spin_splitting_coefficient_α_eV_Å": 0.06, "conduction_spin_splitting_meV": 3}, "ground_state": {"method": "r²SCAN+rVV10", "program": "dft", "energy_above_hull_meV_per_atom": 55, "magnetic_order": "none"}, "notes_on_the_results": {"notes": ["r²SCAN's gap with the coupling, 0.26 eV, is well under HSE06's with spin–orbit coupling, 0.56, which can make the spin splittings many times too large.", "Without the coupling, neither edge is a threefold level that lies clear of the other bands, so no split-off energy is given.", "Spins at the valence edge: the band's two branches lie within 1 meV of each other. Near Γ they part by 2αk, with a linear coefficient α of 0.06 eV Å across [0 0 1] and next to nothing along it. The spins circle round the point at right angles to k, in Rashba's pattern. Their component along any one axis makes up at most 50% of their squared length, with each direction of k weighted by its splitting squared. Rashba's pattern makes up 100% of the spins' squared length, with the same weights.", "Spins at the conduction edge: the band's two branches lie 2.9 meV apart. The edge is a valley away from the k-points at which time reversal makes them meet, so it has no linear coefficient.", "The remaining notes are on the crystal's structure and ground state.", "Learned potentials relaxed some other structures of this formula and put them higher, and DFT didn't calculate them, so one may still be lower.", "In r²SCAN+rVV10, a gap as narrow as this crystal's is often half the real one, or less."]}, "run_times": {"this_property": ["r²SCAN single point, 2 runs (6 atoms): 8 s (98 k-points) and 13 s (432 k-points) on 4 vCPUs (AMD EPYC).", "r²SCAN single point with band energies, 2 runs (6 atoms, 225 k-points): 9 s (bands at 8 k-points) and 27 s (bands at 156 k-points) on 4 vCPUs (AMD EPYC).", "r²SCAN+SOC single point with band energies (6 atoms, 192 k-points, with a search for the band edges over many further k-points): 13 s on 16 vCPUs (AMD EPYC).", "Together these used 7.3 vCPU-minutes."]}}